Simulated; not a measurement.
{"formula": "KCuF3", "space_group": "I4/mcm", "property": "the electronic and static permittivities, Born charges and optical vibrations at Γ", "method": {"name": "the dielectric response, starting from the crystal as relaxed in BLYP", "program": "our DFT code", "run_in": "BLYP", "as_run": ["Our DFT code calculated the response to a field and the vibrations at Γ by perturbation theory in BLYP, for the relaxed crystal, in its magnetic order."], "by_quantity": ["birefringence: BLYP, of the electrons alone, at long wavelengths; in size", "refractive index: BLYP, of the electrons alone, at long wavelengths"], "in_general": "Perturbation theory gives the electronic permittivity and, except in most magnets, the Born charges. Where it can't take the ground state's functional, another stands in. Harmonic vibrations give the ions' part. Against measurements, r²SCAN's electronic permittivity was typically 5% off (HSE06's 2%), at worst 31% high or 66% low, and the top frequency 3%. Across 120 crystals, r²SCAN's static permittivity was typically 4% off below 20, and 21% above. Our DFT code gives the electrons' response and force constants. A repeat uses VASP. Our own scripts take slopes where runs give only forces or Berry phases, impose symmetry and sum rules, find the modes, and apply Gonze and Lee's formulas.", "caveats": ["In our tests r²SCAN's ε∞ was 7% above measurement in GaAs, but 29% in Cu₂O, whose band edge has d states."]}, "notes": ["Our DFT code calculated the response to a field and the vibrations at Γ by perturbation theory in BLYP, for the relaxed crystal, in its magnetic order."], "caution": "Some of these results are doubtful; see the notes after them.", "values": {"electronic_permittivity": 6.89, "static_permittivity": 13.0, "refractive_index": 2.624, "birefringence": 0.506, "lowest_optical_vibration_at_Γ_in_cm⁻¹": 12, "highest_vibration_at_Γ_without_the_longitudinal_shift_in_cm⁻¹": 455, "highest_vibration_at_Γ_with_the_longitudinal_shift_in_cm⁻¹": 475}, "structure": {"cell": {"a": 6.087, "c": 7.968}, "sites": [["K", "4a", 0, 0, 0.25], ["Cu", "4d", 0, 0.5, 0], ["F", "4b", 0, 0.5, 0.25], ["F", "8h", 0.222, 0.722, 0]], "relaxed_in": "BLYP", "starting_structure": "a measured one from the Crystallography Open Database"}, "notes_on_the_results": {"notes": ["Electronic permittivity ε∞, with the ions held: 5.98 in the plane of a and b and 8.71 along c, with a mean of 6.89. Well below the gap and above the vibrations, the mean gives a refractive index of 2.624, and the birefringence is 0.506, with the higher index for a field along c. In BLYP, whose gaps are usually too narrow, the least direct gap is only 0.58 eV, so the index and the figures that follow from it may be too large. In our tests r²SCAN's ε∞ was 7% above measurement in GaAs, but 29% in Cu₂O, whose band edge has d states.", "Born charges in e, as means over directions: K +1.21, Cu +1.98 (principal values +1.22, +2.33 and +2.39), F1 −1.05 (principal values −2.01, −0.57 and −0.57), F2 −1.07 (principal values −1.61, −0.81 and −0.78).", "Static permittivity, with the ions free and the cell held: 12.3 in the plane of a and b and 14.4 along c, with a mean of 13.0. Of the 6.07 that the ions add to the mean, 3.04 comes from the vibration at 97 cm⁻¹ (kinetic energy 73% K and 19% F), 1.13 from that at 99 cm⁻¹ (75% K, 12% F and 12% Cu) and 0.53 from that at 168 cm⁻¹ (59% F and 41% Cu). The polar vibrations' mean frequency, weighted by what each adds and taken over inverse squares, is 113 cm⁻¹.", "Optical vibrations at Γ, without the longitudinal shift, run from 12 to 455 cm⁻¹, and number 27. The lowest one's kinetic energy is 99% F, and the highest one's 66% F and 34% Cu. With the field that a long polar wave brings, the highest frequency in any direction is 475 cm⁻¹.", "The lowest frequency is too near zero to tell whether the crystal would distort, since for such a vibration a real one under 20 cm⁻¹ can't be told from an imaginary one."], "on_the_method": {"caveats": ["In BLYP, whose gaps are usually too narrow, the least direct gap is only 0.58 eV, so the index and the figures that follow from it may be too large.", "The lowest frequency is too near zero to tell whether the crystal would distort, since for such a vibration a real one under 20 cm⁻¹ can't be told from an imaginary one."]}}, "run_times": {"this_calculation": ["Our DFT code, BLYP DFPT Γ-point phonons, permittivity and Born charges with their ground state (20 atoms, 150 k-points, 600-point k-mesh for the field's response in a reduced basis, spin-polarised): 15 min on 16 vCPUs (AMD EPYC)."]}}